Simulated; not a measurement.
{"formula": "Na2S2", "space_group": "P6_3/mmc", "property": "electronic permittivity and Born charges", "method": {"name": "HSE06 perturbation theory, with the ions held, on the structure from r²SCAN", "program": "dft", "known_error": "In our tests of HSE06 on 19 crystals without moments, the electronic permittivity was typically 2% from the measured one, and at worst 35% too low."}, "notes": ["The indices and the reflectance, at normal incidence, hold well below the gap and above the vibrations, and the polarisability is by Clausius and Mossotti's relation. A single permittivity is a mean over directions, and the single index and the reflectance follow from the mean electronic permittivity. The principal indices are listed lowest first, and the birefringence is their spread.", "Tensors have x along a and y in the plane of a and b, and a Born tensor is that of the atom at its site's listed position, with a row for each direction of the field. An element's sites are numbered in the structure's order.", "The structure's stability wasn't tested in HSE06.", "The remaining notes are on the crystal's structure and ground state.", "The gap in r²SCAN is typically 20 to 30% too narrow, by our tests."], "structure": {"cell": {"a": 4.457, "c": 10.214}, "sites": [["Na", "2a", 0, 0, 0], ["Na", "2c", "1/3", "2/3", 0.25], ["S", "4f", "1/3", "2/3", 0.6443]], "relaxed_in": "r²SCAN", "starting_structure": "a calculated one from the Materials Project"}, "values": {"electronic_permittivity": 3.52, "refractive_index": 1.88, "principal_refractive_indices": [1.766, 1.766, 2.081], "birefringence": 0.314, "reflectance_below_the_gap": 0.093, "electronic_polarisability_Å3_per_formula_unit": 9.58, "electronic_permittivity_tensor": [[3.12, 0, 0], [0, 3.12, 0], [0, 0, 4.33]], "born_charges_e": [{"site": "Na1", "mean": 1.19, "tensor": [[1.15, 0, 0], [0, 1.15, 0], [0, 0, 1.27]]}, {"site": "Na2", "mean": 0.97, "tensor": [[1.08, 0, 0], [0, 1.08, 0], [0, 0, 0.75]]}, {"site": "S", "mean": -1.08, "tensor": [[-1.12, 0, 0], [0, -1.12, 0], [0, 0, -1.01]]}]}, "ground_state": {"method": "r²SCAN", "program": "dft", "energy_above_hull_meV_per_atom": 0, "magnetic_order": "none"}, "run_times": {"this_property": ["HSE06 single point (8 atoms, 32 k-points): 5 s on 16 vCPUs (AMD EPYC).", "HSE06 DFPT permittivity and Born charges with their ground state (8 atoms, 32 k-points, further k-points of its own for the field's response): 33 s on 16 vCPUs (AMD EPYC).", "Together these used 10 vCPU-minutes."]}}